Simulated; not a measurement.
{"formula": "Cr3RhIr4", "space_group": "I4/mmm", "property": "Mössbauer parameters", "of": {"nucleus": "193Ir"}, "method": {"name": "r²SCAN", "program": "dft", "known_error": "These runs use the DFT code's usual PAW data, as the ground state did."}, "notes": ["The hyperfine field rests on the calculated magnetic order, leaves out its orbital and dipolar parts, which can be as large, and isn't given as a value. It has hardly been tested at this nucleus, and may be several times off.", "Spin–orbit coupling is left out, which can move the gradients at and beside Ir. In our tests it moved some heavy elements' by next to nothing, and Bi's in Bi₂Se₃ by over half.", "The gradients are those of the magnetic state, whose order, uneven filling of the orbitals or slight distortion can give a site a gradient or an asymmetry that the structure's symmetry forbids.", "The remaining notes are on the crystal's structure and ground state.", "r²SCAN can give a metal moments that are too large, or that the real one lacks, and can choose the wrong order.", "r²SCAN's large moments on Cr made several metals' volumes over 5% too large in our tests."], "structure": {"cell": {"a": 3.806, "c": 15.09}, "sites": [["Cr", "2a", 0, 0, 0], ["Cr", "4e", 0, 0, 0.2485], ["Rh", "2b", 0, 0, 0.5], ["Ir", "8g", 0, 0.5, 0.1256]], "relaxed_in": "r²SCAN", "starting_structure": "a calculated one from the Alexandria database"}, "values": {"sites": {"Ir": {"isomer_shift_mm_per_s": 1.01, "quadrupole_splitting_mm_per_s": 1.04, "Vzz_1e21_V_per_m2": 6.48, "asymmetry": 0.48, "Vzz_axis": "along c", "contact_hyperfine_field_T": null}}}, "ground_state": {"method": "r²SCAN", "program": "dft", "energy_above_hull_meV_per_atom": 0, "magnetic_order": "antiferromagnetic"}, "notes_on_the_results": {"notes": ["The parameters are for atoms at rest. Velocities are for the γ ray of 73 keV. The splitting has the sign of eQVzz, for the ground level's tabulated quadrupole moment Q of +751 mb (Stone, IAEA, INDC(NDS)-0833, 2021).", "At Ir the calculation gives a contact hyperfine field of size 31.6 T.", "By Löwdin's projections in the DFT code, Ir's d orbitals hold 7.91 electrons, and dxy + dx²−y² − (dxz + dyz)/2 − dz² is −0.07, with z along the axis of Vzz. These counts move charge from anions to cations, so they compare only between sites with like neighbours, and to about 0.03 electron. A positive imbalance makes Vzz more positive, but uneven p orbitals, which aren't counted, often outweigh it.", "The isomer shift is against Ir metal, from the density at the nucleus by a straight line that is fitted to the measured shifts of 7 sites. So few sites make the known error itself unsure, and five of them are complex ions, which we calculated in salts of our own choice."]}, "run_times": {"this_property": ["r²SCAN single point with electric field gradients (16 atoms, 864 k-points, spin-polarised): 42 s on 16 vCPUs (Intel Xeon).", "r²SCAN single point with electric field gradients on a coarser k-mesh as a check (16 atoms, 392 k-points, spin-polarised): 75 s on 4 vCPUs (Intel Xeon).", "r²SCAN single point (16 atoms, 392 k-points, spin-polarised): 34 s on 16 vCPUs (AMD EPYC).", "Together these used 25 vCPU-minutes."]}}